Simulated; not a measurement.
{"formula": "Zn2P2O7", "space_group": "C2/m", "property": "surface energy and band edges", "of": {"face": "(1 1 -1)", "termination": "half a plane of O, with half a plane of O at 1.13 Å and P at 1.27 Å beneath it as cut"}, "method": {"name": "r²SCAN on a slab, with HSE06 for the band edges that are marked so", "program": "dft", "known_error": "In our tests on ten faces, ionisation energies were on average 0.4 eV off in HSE06 and 0.8 in r²SCAN, and up to 1.1 and 1.7 too low (MgO), and seven faces' affinities 0.3 and 0.4 eV off on average, and up to 0.9 and 1.2; the surface energy is untested."}, "notes": ["The band edges are the crystal's own, and leave out the face's states in the gap.", "The cut isn't flat, but goes round some atoms.", "The cut breaks 18.7 Zn–O (2.01 to 2.31 Å) bonds per nm², for the two new faces together.", "The slab is bare and stoichiometric. A learned potential (PET-OMat) chose its cut and starting positions, from which r²SCAN relaxed it, with its middle held. A reconstruction may have been missed.", "The remaining notes are on the crystal's structure and ground state.", "A real form can lie above another if it is made at high pressure or temperature. DFT can also misrank two forms, as r²SCAN puts rutile above anatase, and hcp Co above bcc.", "The gap in r²SCAN is typically 20 to 30% too narrow, by our tests."], "structure": {"cell": {"a": 6.564, "b": 8.264, "c": 4.512, "beta": 104.86}, "sites": [["Zn", "4g", 0, 0.3094, 0], ["P", "4i", 0.2157, 0, 0.4071], ["O", "2c", 0, 0, 0.5], ["O", "4i", 0.382, 0, 0.7136], ["O", "8j", 0.2224, 0.153, 0.222]], "relaxed_in": "r²SCAN", "starting_structure": "a calculated one from the Materials Project", "slab": {"atoms": 55, "thickness_A": 18.4, "surface_cell": {"a": 5.28, "b": 6.37, "gamma": 107.5}}}, "values": {"surface_energy_J_per_m2": 0.9, "ionisation_energy_eV": 9.16, "electron_affinity_eV": 4.6, "ionisation_energy_hse06_eV": 10.12, "electron_affinity_hse06_eV": 4.18, "gap_at_face_eV": 3.48, "filled_surface_states_above_valence_top_eV": 0.83, "empty_surface_states_below_conduction_bottom_eV": 0.25, "tensile_surface_stress_averaged_over_directions_N_per_m": 2.2, "outer_atoms_move_out_from_slab_middle_A": {"O": -0.49}}, "ground_state": {"method": "r²SCAN", "program": "dft", "energy_above_hull_meV_per_atom": 10, "magnetic_order": "none"}, "notes_on_the_results": {"notes": ["The remaining notes are on the crystal's structure and ground state.", "The crystal lies 10 meV per atom above another structure of this formula, one from the Materials Project in space group Pbcm.", "Another structure of this formula, a measured one (COD 2310787) in space group C2/c, lies 7 meV per atom below the crystal."]}, "run_times": {"this_property": ["The learned potential PET-OMat, first guess at the structure, which DFT may not use (11 atoms): 10 s on 4 vCPUs (AMD EPYC).", "The learned potential PET-OMat, screening and relaxations of candidate slabs, 3 runs (at most 128 atoms): from 75 s (1 face) to 7.5 min (14 faces) on 16 vCPUs (Intel Xeon), summing to 11 min.", "r²SCAN relaxation in a fixed cell, 6 runs (cell with vacuum): from 15 s (44 atoms, 16 k-points, 5 steps) to 30 s (55 atoms, 12 k-points, 6 steps) on 16 vCPUs (AMD EPYC), summing to 2.1 min.", "r²SCAN single point, 6 runs (cell with vacuum): from 10 s (33 atoms, 16 k-points) to 38 s (55 atoms, 20 k-points) on 16 vCPUs, summing to 2.0 min.", "r²SCAN single point, 6 runs: from 9 s (11 atoms, 100 k-points) to 21 s (33 atoms, 6 k-points, cell with vacuum) on 4 vCPUs (AMD EPYC), summing to 87 s.", "r²SCAN single point with band energies, 3 runs (cell with vacuum): from 42 s (44 atoms, 20 k-points, bands at 38 k-points) to 57 s (55 atoms, 20 k-points, bands at 29 k-points) on 16 vCPUs (AMD EPYC), summing to 2.4 min.", "r²SCAN single point with band energies, 2 runs (11 atoms, bands at 1 k-point): 7 s (48 k-points) and 7 s (75 k-points) on 4 vCPUs (AMD EPYC).", "HSE06 single point with band energies (11 atoms, 48 k-points, bands at 1 k-point): 10 s on 16 vCPUs (AMD EPYC).", "HSE06 single point, 3 runs (33 atoms, cell with vacuum): from 2.6 min to 4.8 min (both of those: 6 k-points) on 16 vCPUs (AMD EPYC), summing to 10 min.", "Together these used 7.7 vCPU-hours.", "These runs were for 3 cuts of its faces together."]}}